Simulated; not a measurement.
{"formula": "GaPO2S2", "space_group": "C2", "property": "dielectric response", "method": {"name": "r²SCAN perturbation theory, at 0 K", "program": "dft", "known_error": "In our tests against measurements, in r²SCAN, electronic permittivities of main-group and closed-shell compounds were typically 4% too high (65 crystals), and static ones under 20 were 4% off (85, mostly measured at room temperature)."}, "notes": ["The indices and the reflectance, at normal incidence, hold well below the gap and above the vibrations, and the polarisability is by Clausius and Mossotti's relation. A single permittivity is a mean over directions, and the single index and the reflectance follow from the mean electronic permittivity. The principal indices are listed lowest first, and the birefringence is their spread.", "Tensors have x along a and y in the plane of a and b, and a Born tensor is that of the atom at its site's listed position, with a row for each direction of the field.", "The listed frequencies are harmonic, at Γ and transverse, with each degenerate set given once. Stability away from Γ wasn't calculated.", "The static permittivity is for a cell that keeps its shape, so it leaves out any part from a piezoelectric strain.", "The remaining notes are on the crystal's structure and ground state.", "The gap in r²SCAN is typically 20 to 30% too narrow, by our tests."], "values": {"static_permittivity": 6.46, "electronic_permittivity": 3.66, "ionic_permittivity": 2.79, "refractive_index": 1.91, "principal_refractive_indices": [1.858, 1.886, 1.995], "birefringence": 0.137, "reflectance_below_the_gap": 0.098, "electronic_polarisability_Å3_per_formula_unit": 12.7, "static_permittivity_tensor": [[6.77, 0, 0.87], [0, 6.7, 0], [0.87, 0, 5.89]], "electronic_permittivity_tensor": [[3.85, 0, 0.23], [0, 3.56, 0], [0.23, 0, 3.58]], "born_charges_e": [{"site": "Ga", "mean": 2.97, "tensor": [[2.36, 0, 0.68], [0, 3.2, 0], [-0.45, 0, 3.36]]}, {"site": "P", "mean": 3.48, "tensor": [[4.28, 0, -1.11], [0, 3.68, 0], [1.04, 0, 2.47]]}, {"site": "O", "mean": -2.06, "tensor": [[-1.74, -0.51, 0.64], [-0.47, -2.43, 1.17], [0.24, 0.88, -2.0]]}, {"site": "S", "mean": -1.17, "tensor": [[-1.58, -0.68, -0.42], [-0.56, -1.0, -0.28], [-0.54, -0.4, -0.91]]}], "infrared_active_frequencies_cm-1": [72, 162, 168, 234, 259, 294, 308, 424, 437, 448, 531, 549, 570, 964, 1033], "permittivity_that_each_adds": [0.19, 0.31, 0.33, 0.16, 0.36, 0.36, 0.01, 0.05, 0.09, 0.1, 0.13, 0.04, 0.36, 0.17, 0.13], "other_optical_frequencies_cm-1": [], "highest_polar_longitudinal_frequency_cm-1": 1091}, "structure": {"cell": {"a": 7.231, "b": 8.285, "c": 4.821, "beta": 128.29}, "sites": [["Ga", "2a", 0, 0, 0], ["P", "2b", 0, 0.2369, 0.5], ["O", "4c", 0.1255, 0.1356, 0.8394], ["S", "4c", 0.2332, 0.3713, 0.49]], "relaxed_in": "r²SCAN", "starting_structure": "a calculated one from the Open Quantum Materials Database"}, "ground_state": {"method": "r²SCAN", "program": "dft", "energy_above_hull_meV_per_atom": 77, "magnetic_order": "none"}, "notes_on_the_results": {"notes": ["Of the 2.79 that the ions add to the mean permittivity, 0.36 comes from the vibration at 259 cm⁻¹ (kinetic energy 43% O, 30% Ga and 19% S), 0.36 from that at 294 cm⁻¹ (37% Ga, 32% O, 19% S and 12% P) and 0.36 from that at 570 cm⁻¹ (67% P and 31% S). The lowest vibration that adds 0.1 or more is at 72 cm⁻¹ (84% S), and adds 0.19. The polar vibrations' mean frequency, weighted by what each adds and taken over inverse squares, is 191 cm⁻¹.", "The lowest optical vibration's kinetic energy is 84% S, and the highest one's 61% O and 39% P."]}, "run_times": {"this_property": ["r²SCAN DFPT Γ-point phonons, permittivity and Born charges with their ground state (6 atoms, 80 k-points, further k-points of its own for the field's response): 21 s on 16 vCPUs (Intel Xeon)."]}}